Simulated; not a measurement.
{"formula": "C10H17Cl5ORuS2", "space_group": "P-1", "property": "relaxed structure and formation energy", "method": {"name": "r²SCAN+rVV10", "program": "dft", "known_error": "On molecular and organic crystals with hydrogen in our tests, none with a Hubbard U, it put 14 formation energies 0.1 eV per atom below their measured enthalpies, and made volumes 5% too small, on average. Its competing phases and elements may have used any of our builds. Put on one zero, their energies agreed within 0.13 meV per atom in nine of ten, but about one magnetic run in fifty ended in another state."}, "notes": ["The hull is built from a list of measured and predicted phases of these elements, in the same method. Most of those were relaxed by a learned potential and then loosely by DFT, which in a few left the potential's cell as it was.", "In our tests the cohesive energies of 22 transition metals missed by 0.4 eV per atom on average, and a compound carries its elements' errors in proportion.", "The formation energy leaves out zero-point energy, which matters with so much hydrogen.", "The cohesive energy is relative to free atoms, and not to free molecules.", "An organic compound can lie far above the hull and still keep, since its bonds change only over high barriers.", "The groups are judged by their atoms' distances, and leave out bonds to metals.", "A label such as H1 counts that element's sites, in the structure's order.", "Our list of phases has no other structure of this formula, so none was compared.", "In a crystal of molecules, the gap in r²SCAN+rVV10 was typically 35 to 45% narrower than by G₀W₀ in our tests."], "structure": {"cell": {"a": 8.663, "b": 9.349, "c": 11.181, "alpha": 74.92, "beta": 84.83, "gamma": 72.86}, "sites": [["Ru", "2i", 0.0737, 0.0667, 0.1139], ["H", "2i", 0.0136, 0.2711, 0.7469], ["H", "2i", 0.0197, 0.3693, 0.8637], ["H", "2i", 0.0503, 0.1349, 0.3771], ["H", "2i", 0.1454, 0.9748, 0.4979], ["H", "2i", 0.1997, 0.451, 0.2646], ["H", "2i", 0.2062, 0.6791, 0.6944], ["H", "2i", 0.2432, 0.2426, 0.4294], ["H", "2i", 0.261, 0.5033, 0.0402], ["H", "2i", 0.2792, 0.6001, 0.2791], ["H", "2i", 0.3209, 0.7444, 0.9288], ["H", "2i", 0.3354, 0.2158, 0.2199], ["H", "2i", 0.372, 0.0591, 0.4963], ["H", "2i", 0.3873, 0.7671, 0.0674], ["H", "2i", 0.4406, 0.4891, 0.1138], ["H", "2i", 0.4745, 0.9576, 0.1826], ["H", "2i", 0.5052, 0.878, 0.3432], ["H", "2i", 0.484, 0.8532, 0.6939], ["C", "2i", 0.0546, 0.6783, 0.1802], ["C", "2i", 0.1642, 0.0512, 0.4096], ["C", "2i", 0.2177, 0.5626, 0.2168], ["C", "2i", 0.2461, 0.1079, 0.0203], ["C", "2i", 0.2717, 0.5983, 0.64], ["C", "2i", 0.2973, 0.1265, 0.4158], ["C", "2i", 0.3053, 0.722, 0.0291], ["C", "2i", 0.3145, 0.5557, 0.0965], ["C", "2i", 0.4001, 0.1268, 0.2974], ["C", "2i", 0.4266, 0.9687, 0.274], ["O", "2i", 0.355, 0.1417, 0.9655], ["S", "2i", 0.0997, 0.8359, 0.0593], ["S", "2i", 0.2281, 0.9346, 0.2951], ["Cl", "2i", 0.0108, 0.3219, 0.147], ["Cl", "2i", 0.1336, 0.5892, 0.5361], ["Cl", "2i", 0.1574, 0.9751, 0.7512], ["Cl", "2i", 0.345, 0.4159, 0.7442], ["Cl", "2i", 0.4326, 0.6647, 0.5593]], "relaxed_in": "r²SCAN+rVV10", "before_relaxation": {"source": "a measured one from the Crystallography Open Database", "space_group": "P-1", "cell": {"a": 8.821, "b": 9.435, "c": 11.198, "alpha": 75.91, "beta": 85.2, "gamma": 73.2}, "sites": [["Ru", "2i", 0.072, 0.0681, 0.114], ["H", "2i", 0.0012, 0.2773, 0.7505], ["H", "2i", 0.0163, 0.3635, 0.8547], ["H", "2i", 0.0646, 0.1393, 0.3829], ["H", "2i", 0.1454, 0.9948, 0.4896], ["H", "2i", 0.1987, 0.4697, 0.2558], ["H", "2i", 0.2079, 0.669, 0.6935], ["H", "2i", 0.2541, 0.2352, 0.4232], ["H", "2i", 0.2601, 0.5145, 0.0436], ["H", "2i", 0.2666, 0.6054, 0.2707], ["H", "2i", 0.3172, 0.7348, 0.9392], ["H", "2i", 0.3471, 0.2039, 0.2287], ["H", "2i", 0.3636, 0.0708, 0.489], ["H", "2i", 0.3778, 0.7619, 0.0614], ["H", "2i", 0.4176, 0.503, 0.1123], ["H", "2i", 0.4615, 0.9654, 0.191], ["H", "2i", 0.4939, 0.8898, 0.335], ["H", "2i", 0.4955, 0.8629, 0.6894], ["C", "2i", 0.0527, 0.6841, 0.1779], ["C", "2i", 0.1638, 0.0582, 0.4082], ["C", "2i", 0.212, 0.5708, 0.2142], ["C", "2i", 0.246, 0.1065, 0.0163], ["C", "2i", 0.2681, 0.5946, 0.6444], ["C", "2i", 0.2984, 0.1285, 0.4158], ["C", "2i", 0.298, 0.7263, 0.0288], ["C", "2i", 0.3063, 0.563, 0.0949], ["C", "2i", 0.4002, 0.1231, 0.2988], ["C", "2i", 0.4199, 0.9692, 0.2754], ["O", "2i", 0.3484, 0.1353, 0.9647], ["S", "2i", 0.0969, 0.8381, 0.0589], ["S", "2i", 0.2231, 0.941, 0.2943], ["Cl", "2i", 0.0169, 0.3198, 0.1461], ["Cl", "2i", 0.1378, 0.5801, 0.5398], ["Cl", "2i", 0.1534, 0.9698, 0.7539], ["Cl", "2i", 0.3422, 0.4165, 0.7463], ["Cl", "2i", 0.424, 0.6607, 0.566]]}}, "values": {"formation_energy_eV_per_atom": -0.311, "energy_above_hull_meV_per_atom": 115, "cohesive_energy_eV_per_atom": 4.17, "band_gap_eV": 2.82, "gap_is_direct": false, "least_direct_gap_eV": 2.88, "density_g_per_cm3": 1.97, "volume_Å3_per_atom": 11.6, "magnetic_order": "none", "covalent_groups_of_non_metals_per_formula_unit": {"C4H8S": 2, "CHCl3": 1, "CO": 1}, "dimensions_of_bonding": 0, "is_polar": false, "nearest_neighbours_Å": {"H–C": 1.09, "C–O": 1.16, "C–Cl": 1.77, "C–S": 1.82, "Ru–C": 1.82, "Ru–Cl": 2.4}, "neighbours": {"Ru": "1 C at 1.82 Å, 3 S (1 at 2.33 and 2 at 2.37 Å) and 2 Cl at 2.40 and 2.46 Å [RuCS₃Cl₂ octahedron, uneven bonds, angles 81 to 97°]", "H1, H2, H3, H4, H5, H6, H7, H8, H9, H10, H11, H12, H13, H14, H15, H16 and H17": "1 C at 1.09 Å", "C1, C2, C7 and C10": "2 H at 1.09 Å (108 to 111° apart), 1 C at 1.52 to 1.53 Å and 1 S at 1.82 to 1.84 Å (C–C–S 105 to 108°)", "C3, C6, C8 and C9": "2 H at 1.09 Å (107 to 109° apart) and 2 C at 1.52 to 1.53 Å (C–C–C 105 to 109°)", "C4": "1 O at 1.16 Å and 1 Ru at 1.82 Å (O–C–Ru 175°)", "C5": "1 H at 1.09 Å and 3 Cl (2 at 1.77 and 1 at 1.78 Å)", "O": "1 C at 1.16 Å", "S1": "2 C at 1.83 and 1.84 Å (94° apart) and 2 Ru at 2.33 and 2.37 Å", "S2": "2 C at 1.82 and 1.84 Å (93° apart) and 1 Ru at 2.37 Å", "Cl1 and Cl3": "1 Ru at 2.40 to 2.46 Å", "Cl2, Cl4 and Cl5": "1 C at 1.77 to 1.78 Å"}, "shortest_distances_of_other_pairs_Å": {"Ru–Ru": 3.58}, "lowest_mixture_of_other_formulas": [{"formula": "CH4", "space_group": "I-43m", "share_of_atoms": 0.347, "formation_energy_eV_per_atom": -0.258, "structure_is_from": "the Materials Project"}, {"formula": "HCl", "space_group": "Cmc2_1", "share_of_atoms": 0.222, "formation_energy_eV_per_atom": -0.632, "structure_is_from": "the Materials Project"}, {"formula": "C", "share_of_atoms": 0.208}, {"formula": "(H3O)Cl", "space_group": "R3m", "share_of_atoms": 0.139, "formation_energy_eV_per_atom": -0.969, "structure_is_from": "the Materials Project"}, {"formula": "RuS2", "space_group": "Pa-3", "share_of_atoms": 0.083, "formation_energy_eV_per_atom": -0.74, "structure_is_from": "the Materials Project"}], "energy_above_that_mixture_meV_per_atom": 115}, "measured": ["Measured at 133 K: a = 8.821 Å, b = 9.435 Å, c = 11.198 Å, α = 75.91°, β = 85.20° and γ = 73.20° (Maiti et al., Dalton transactions, 2010; COD 7025918). The relaxed volume is 3.5% smaller. In the measured cell, the relaxed fractional coordinates put every atom but H within 0.11 Å of its measured place, and every H within 0.21 Å. A measured place of H is often rough, above all where it was found with X-rays, which hardly see H and put it too near the atom that it is bonded to. One C atom's nearest O in the measured crystal lies at 1.10 Å, and in the relaxed one those two lie 1.16 Å apart. Either the calculation or the measurement may be at fault, since published coordinates are often much less sure than the cell."], "notes_on_the_results": {"notes": ["DFT reaches this structure both by itself and after a learned potential has taken the relaxation's first steps. No distortion of lower symmetry was looked for, except any that an order of spins or orbitals brings, so the crystal may be unstable against one.", "Through its 3 S and 2 Cl, Ru shares an edge with 1 Ru. That count leaves out C and O.", "The strongest bonds, judged by their lengths, form separate Ru₂H₃₂C₁₈O₂S₄Cl₄ and CHCl₃ groups, and the shortest contact between those is H–H at 2.16 Å. That joins two of one kind of part, and not parts of different kinds. Between atoms other than H it is O–O at 3.05 Å.", "The formation energy is relative to hcp Ru, H₂ molecules, graphite, O₂ molecules, orthorhombic S₈ and Cl₂ molecules.", "No moments survive from a start with parallel spins.", "The band gap is indirect, from the zone-boundary point k = (0.5, 0, 0.5) to the zone-boundary point k = (0.5, 0.5, 0). The least direct gap lies at a point near k = (0.27, 0.17, −0.07). Here k is in the reciprocal axes of the conventional cell."]}, "run_times": {"relaxation_and_ground_state": ["The learned potential PET-MAD, first guess at the structure, which DFT may not use (72 atoms): 52 s on 4 vCPUs (AMD EPYC).", "r²SCAN+rVV10 single point, 2 runs (72 atoms, 12 k-points, spin-polarised): 16 to 18 s each on 16 vCPUs (AMD EPYC).", "r²SCAN+rVV10 relaxation, 4 runs (72 atoms): from 16 s (8 k-points, 5 steps) to 31 s (12 k-points, 11 steps) on 16 vCPUs (AMD EPYC), summing to 91 s.", "r²SCAN+rVV10 single point with band energies, 2 runs (72 atoms, 12 k-points): 31 s (bands at 60 k-points) and 36 s (bands at 96 k-points) on 16 vCPUs (AMD EPYC).", "Together these used 55 vCPU-minutes."]}}